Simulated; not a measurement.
{"formula": "BiNi2ScO6", "space_group": "R3", "property": "effective masses", "method": {"name": "r²SCAN+U without spin–orbit coupling or phonons, as the bare bands' conductivity masses, averaged over each edge's carriers at 300 K", "program": "The DFT code and BoltzTraP2 26.3.1"}, "notes": ["A carrier's mass is the harmonic mean over directions.", "The distance to the next band is the least at one k-point, among the states within 0.1 eV of the edge.", "A density-of-states mass is that of one band with both spins which would hold as many carriers.", "The moments are held in their order, which a real crystal may have lost at 300 K. Another order, even of nearly the same energy, can halve or double a heavy mass.", "These masses can depend strongly on the U, and with the same U two codes differed by a quarter in one of our tests. Real carriers in such a crystal may hop as small polarons, which are left out.", "Coordinates of k are in the reciprocal axes of the conventional cell.", "The remaining notes are on the crystal's structure and ground state.", "In our tests on oxides of divalent Mn or Ni, the gap in r²SCAN with a U was mostly too narrow, by up to 1.8 eV.", "r²SCAN+U can choose the wrong magnetic order, or give one to a crystal that really has none."], "caution": "Some of these results are doubtful; see the notes after them.", "structure": {"cell": {"a": 5.264, "c": 14.206}, "sites": [["Bi", "3a", 0, 0, 0], ["Ni", "3a", 0, 0, 0.2038], ["Ni", "3a", 0, 0, 0.7028], ["Sc", "3a", 0, 0, 0.4963], ["O", "9b", 0.0357, 0.6751, 0.7697], ["O", "9b", 0.0375, 0.3615, 0.2703]], "relaxed_in": "r²SCAN+U (U = 2.4 eV on Ni)", "starting_structure": "a calculated one from the Alexandria database"}, "values": {"electron_mass_mₑ": 0.58, "electron_masses_by_direction_mₑ": {"in the ab plane": 0.54, "along c": 0.65}, "electron_density_of_states_mass_mₑ": 0.53, "effective_density_of_conduction_states_at_300_K_per_cm3": 9.8e+18, "conduction_bottom_at": "Γ", "distance_to_the_next_conduction_band_of_its_spin_eV": 2.68, "distance_to_the_conduction_bottom_of_the_other_spin_eV": 0.0, "hole_mass_mₑ": 5.1, "hole_masses_by_direction_mₑ": {"in the ab plane": 5.9, "along c": 4.0}, "hole_density_of_states_mass_mₑ": 13, "effective_density_of_valence_states_at_300_K_per_cm3": 1.1e+21, "valence_top_at": "near k = (0.54, −0.17, 0.63)", "distance_to_the_next_valence_band_of_its_spin_eV": 0.0, "distance_to_the_valence_top_of_the_other_spin_eV": 0.03}, "ground_state": {"method": "r²SCAN+U", "program": "dft", "energy_above_hull_meV_per_atom": 7, "magnetic_order": "ferrimagnetic"}, "notes_on_the_results": {"notes": ["HSE06 puts the valence top at zone-boundary point k = (0.5, 0, 0.5), so the holes' masses may differ from these.", "The remaining notes are on the crystal's structure and ground state.", "Its opposed Ni moments are equal, as in an antiferromagnet, and it counts as ferrimagnetic only because no symmetry relates their sites."], "on_the_method": {"known_error": "We have no test on magnets or on bands as narrow as its holes', whose masses depend strongly on the functional and the U, and whose real carriers often hop as small polarons."}}, "run_times": {"this_property": ["r²SCAN+U single point with band energies, 5 runs (10 atoms, 7×7×7 k-mesh, spin-polarised): from 18 s (bands at 78 k-points) to 32 s (bands at 320 k-points) on 16 vCPUs (AMD EPYC), summing to 2.2 min.", "r²SCAN+U single point with band energies (10 atoms, 7×7×7 k-mesh, bands at 1 k-point, spin-polarised): 29 s on 4 vCPUs (AMD EPYC).", "BoltzTraP2, band interpolation and Boltzmann transport (10 atoms, 6 bands, 607 irreducible k-points): 8 s on 4 vCPUs (AMD EPYC).", "Together these used 37 vCPU-minutes."]}}